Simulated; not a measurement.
{"formula": "Ba5Si", "space_group": "C2/m", "property": "relaxed structure and formation energy", "method": {"name": "r²SCAN", "program": "dft", "known_error": "On alloys and other crystals with few anions or none in our tests, it missed measured formation enthalpies by 0.05 eV per atom and volumes by 1.5% on average. Its competing phases and elements may have used any of our builds. Put on one zero, their energies agreed within 0.13 meV per atom in nine of ten, but about one magnetic run in fifty ended in another state."}, "notes": ["A learned potential took the relaxation's first steps, and DFT finished it. No distortion of lower symmetry was looked for, except any that an order of spins or orbitals brings, so the crystal may be unstable against one.", "The hull is built from a list of measured and predicted phases of these elements, in the same method. Most of those were relaxed by a learned potential and then loosely by DFT, which in a few left the potential's cell as it was.", "The states at the Fermi level are averaged over about 0.1 eV.", "A label such as Ba1 counts that element's sites, in the structure's order.", "The formation energy is relative to bcc Ba and diamond Si.", "Our list of phases has no other structure of this formula, so none was compared."], "caution": "Some of these results are doubtful; see the notes after them.", "values": {"formation_energy_eV_per_atom": -0.154, "energy_above_hull_meV_per_atom": 70, "cohesive_energy_eV_per_atom": 2.63, "band_gap_eV": 0.0, "states_at_fermi_level_per_eV_per_atom": 0.59, "unenhanced_sommerfeld_coefficient_mJ_per_K2_per_mol_of_atoms": 1.4, "density_g_per_cm3": 3.6, "volume_Å3_per_atom": 54.87, "magnetic_order": "antiferromagnetic", "kind_of_order_is_decided_in_this_method": true, "net_moment_μB_per_formula_unit": 0.0, "dimensions_of_bonding": 3, "is_polar": false, "nearest_neighbours_Å": {"Ba–Si": 3.36, "Ba–Ba": 3.7}, "neighbours": {"Ba1": "12 Ba at 4.33 to 4.98 Å", "Ba2": "2 Si at 3.44 Å and 9 Ba (2 at 3.70 to 3.72 and 7 at 4.33 to 5.01 Å)", "Ba3": "2 Si at 3.36 Å and 8 Ba (2 at 3.70 to 3.72 and 6 at 4.33 to 4.40 Å)", "Si": "8 Ba (4 at 3.36 and 4 at 3.44 Å) [cube]"}, "lowest_mixture_of_other_formulas": [{"formula": "Ba2Si", "space_group": "Pnma", "share_of_atoms": 0.5, "formation_energy_eV_per_atom": -0.448, "structure_is_from": "the Materials Project"}, {"formula": "Ba", "share_of_atoms": 0.5}], "energy_above_that_mixture_meV_per_atom": 70}, "structure": {"cell": {"a": 15.51, "b": 4.335, "c": 11.121, "beta": 118.27}, "sites": [["Ba", "2a", 0, 0, 0], ["Ba", "4i", 0.3444, 0, 0.2521], ["Ba", "4i", 0.387, 0, 0.6104], ["Si", "2c", 0, 0, 0.5]], "relaxed_in": "r²SCAN", "before_relaxation": {"source": "a calculated one from the Alexandria database", "space_group": "C2/m", "cell": {"a": 15.071, "b": 4.347, "c": 10.618, "beta": 114.45}, "sites": [["Ba", "2a", 0, 0, 0], ["Ba", "4i", 0.3466, 0, 0.2446], ["Ba", "4i", 0.3804, 0, 0.6158], ["Si", "2c", 0, 0, 0.5]]}}, "notes_on_the_results": {"notes": ["DFT often gives a metal weak moments that the real one lacks, so this one's may not be real.", "Against the structure on which the magnetic orders were first compared, the lowest one's relaxation strains the crystal by up to 2.8% and shifts atoms by up to 0.07 Å."]}, "run_times": {"relaxation_and_ground_state": ["The learned potential PET-MAD, first guess at the structure, which DFT may not use (6 atoms): 10 s on 4 vCPUs (Intel Xeon).", "r²SCAN single point, 6 runs (6 atoms): from 9 s (108 k-points, light settings) to 37 s (120 k-points, spin-polarised, light settings) on 4 vCPUs (AMD EPYC), summing to 2.8 min.", "r²SCAN single point, 6 runs (spin-polarised, light settings): from 14 s (6 atoms, 160 k-points) to 60 s (24 atoms, 40 k-points) on 16 vCPUs (AMD EPYC), summing to 2.4 min.", "r²SCAN relaxation, 7 runs (spin-polarised): from 26 s (12 atoms, 144 k-points, 2 steps) to 48 s (12 atoms, 60 k-points, 6 steps) on 16 vCPUs (AMD EPYC), summing to 4.8 min.", "r²SCAN single point with band energies (12 atoms, 144 k-points, bands at 146 k-points, spin-polarised): 69 s on 16 vCPUs (AMD EPYC).", "Together these used 2.4 vCPU-hours."]}}